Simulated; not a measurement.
{"formula": "CeTe3", "space_group": "Cmcm", "property": "sound speeds, the Debye temperature, and rough estimates of the thermal conductivity", "method": {"name": "Christoffel's equation for sound, starting from the crystal as relaxed in PBE+D3", "program": "dft", "in_general": "The elastic constants, from strained cells in the ground state's own method, give the speeds and the Debye temperature. Cahill's model gives the conductivity of a glass, and Slack's formula a rough one for the crystal, with no scattering calculated and the anharmonicity guessed from Poisson's ratio. In our test on 51 measured crystals, with r²SCAN's elastic constants, Slack's was typically off by a factor of 2.6, either way. The ground state's own program gives the stresses. Our own scripts fit the elastic constants to them, and apply the published formulas.", "caveats": ["The ground state's runs didn't search the filling of the open d or f shell, so a state of lower energy, perhaps with a gap, may have been missed."]}, "structure": {"cell": {"a": 4.361, "b": 25.059, "c": 4.373}, "sites": [["Ce", "4c", 0, 0.1671, 0.25], ["Te", "4c", 0, 0.2967, 0.25], ["Te", "4c", 0, 0.57, 0.25], ["Te", "4c", 0, 0.9302, 0.25]], "relaxed_in": "PBE+D3", "starting_structure": "a calculated one from the Materials Project"}, "values": {"longitudinal_sound_speed_of_a_polycrystal_in_km/s": null, "shear_sound_speed_of_a_polycrystal_in_km/s": null, "Debye_mean_of_the_sound_speeds_in_km/s": null, "highest_sound_speed_in_any_direction_in_km/s": null, "lowest_sound_speed_in_any_direction_in_km/s": null, "acoustic_impedance_of_a_polycrystal_in_MRayl": null, "Debye_temperature_from_the_elastic_constants_in_K": null, "least_lattice_thermal_conductivity_at_300_K_by_Cahill's_model_in_W/(m_K)": null, "lattice_thermal_conductivity_at_300_K_by_Slack's_formula_in_W/(m_K)": null}, "notes_on_the_results": {"notes": ["Sound, from the elastic constants by the DFT code's PBE+D3: not settled. A strained cell lies 2.5 meV per atom higher than it would if its stress were linear in the strain, so the stresses give no reliable elastic constants. That can happen where a strain lets an open shell's orbitals or spins settle into another state, or where the crystal is near an instability."]}, "run_times": {"this_calculation": ["PBE+D3 relaxation in a fixed cell for the elastic constants, with its SCF unconverged, 2 runs (8 atoms, 14×14×14 k-mesh, spin-polarised): 20 min and 30 min (1 step) on 16 vCPUs.", "PBE+D3 relaxation in a fixed cell for the elastic constants, 7 runs (8 atoms, 14×14×14 k-mesh, spin-polarised): from 11 min (3 steps) to 57 min (7 steps) on 16 vCPUs, summing to 4.1 h.", "PBE+D3 single point for the elastic constants (8 atoms, 14×14×14 k-mesh, spin-polarised): 8.6 min on 16 vCPUs (AMD EPYC).", "Together these used 81 vCPU-hours."]}}